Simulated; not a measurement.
{"formula": "USb2O6", "space_group": "C2/m", "property": "spin–orbit splittings at the band edges", "method": {"name": "r²SCAN with spin–orbit coupling", "program": "dft", "known_error": "In our tests on 11 semiconductors with no atom heavier than tellurium, r²SCAN's split-off energies were typically 5% under the measured ones (in Carrier and Wei, arXiv:cond-mat/0403409), while its gaps are usually too narrow, and its spin splittings have had only one test against measurement (Sakano et al., arXiv:1205.3005)."}, "notes": ["The bands, and so the gap, were made self-consistent with spin–orbit coupling, with no atom moved.", "The crystal has an inversion, which with time reversal keeps every level twofold, so no band's spins are split.", "The remaining notes are on the crystal's structure and ground state.", "Where empty 5f levels set the gap, that in r²SCAN+rVV10 can be far narrower than a hybrid functional's, and we haven't tested it against measurement.", "With spin–orbit coupling a gap in r²SCAN+rVV10 is usually too narrow, so it needn't be nearer the real one than the gap without."], "structure": {"cell": {"a": 13.542, "b": 3.975, "c": 5.054, "beta": 103.96}, "sites": [["U", "2a", 0, 0, 0], ["Sb", "4i", 0.3085, 0, 0.2646], ["O", "4i", 0.0837, 0, 0.3402], ["O", "4i", 0.1962, 0, 0.9039], ["O", "4i", 0.4321, 0, 0.1277]], "relaxed_in": "r²SCAN+rVV10", "starting_structure": "a measured one from the Crystallography Open Database"}, "values": {"r²SCAN_gap_without_the_coupling_eV": 1.42, "r²SCAN_gap_with_the_coupling_eV": 1.24, "valence_top_at": "Γ", "conduction_bottom_at": "Γ", "valence_spin_splitting_meV": 0, "valence_spin_splitting_coefficient_α_eV_Å": 0, "conduction_spin_splitting_meV": 0, "conduction_spin_splitting_coefficient_α_eV_Å": 0}, "ground_state": {"method": "r²SCAN+rVV10", "program": "dft", "energy_above_hull_meV_per_atom": 7, "magnetic_order": "none"}, "notes_on_the_results": {"notes": ["Without the coupling, neither edge is a threefold level that lies clear of the other bands, so no split-off energy is given."]}, "run_times": {"this_property": ["r²SCAN single point, 2 runs (9 atoms): 5 s (72 k-points) and 30 s (336 k-points) on 4 vCPUs.", "r²SCAN single point with band energies, 2 runs (9 atoms, 72 k-points): 9 s (bands at 20 k-points) and 16 s (bands at 137 k-points) on 4 vCPUs (AMD EPYC).", "r²SCAN+SOC single point with band energies (9 atoms, 72 k-points, with a search for the band edges over many further k-points): 49 s on 16 vCPUs (AMD EPYC).", "Together these used 17 vCPU-minutes."]}}